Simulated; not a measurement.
{"formula": "NaGa(TeO3)2", "space_group": "Pbca", "property": "orbital make-up of the electronic states", "method": {"name": "r²SCAN, with Löwdin's projections of the states", "program": "our DFT code", "known_error": "In our tests on 61 crystals, our DFT code and VASP agreed within 0.05 eV on a centre and 1 point on a share nine times in ten, but another choice of orbitals often changes a share by 10 to 60% of itself, and typically moves a centre by 0.1 eV, or by 0.3 for an early metal's d and 0.7 for a metal's p."}, "notes": ["Our DFT code projects the states on free atoms' orbitals, made orthogonal by Löwdin's method, and our own script averages over energy, so counts and shares are approximate.", "A shell's centre is the mean energy of the middle 80% of its filled states, over all its element's atoms, and its marks are the means around their 10% and 90% points. Its count includes its share of the bonds, so a formally empty shell has one too.", "What a shell has below the lowest energy that is counted, as in the 2s bands of N, O and F, is left out, so its count can be short.", "Energies are from the valence-band top, and states are counted down to −12 eV, or −17 for Ga 4s and Te 5s. A shell may have gaps between its marks, so its centre is a mean and needn't be a level. Weight in a distant band can pull a mark far out, and the centre too.", "The shares of the highest filled and the lowest empty state are means over any states that are degenerate with them. Those within 0.3 eV can differ, since a flatter band nearby can outweigh that state.", "The rest of the states lies in shells that aren't named, such as most elements' outer s, or in no orbital, as between the atoms. Most metals' empty p shells aren't projected on, so their neighbours' counts and shares take in part of that weight.", "These states are calculated without spin–orbit coupling, which would split Te 5p.", "The remaining notes are on the crystal's structure and ground state.", "The gap in r²SCAN is typically 20 to 30% too narrow, by our tests."], "structure": {"cell": {"a": 7.846, "b": 13.359, "c": 10.347}, "sites": [["Na", "8c", 0.1752, 0.1424, 0.2446], ["Ga", "8c", 0.193, 0.0195, 0.5027], ["Te", "8c", 0.0478, 0.0743, 0.7894], ["Te", "8c", 0.0794, 0.734, 0.9913], ["O", "8c", 0.0003, 0.0084, 0.6282], ["O", "8c", 0.0739, 0.7355, 0.812], ["O", "8c", 0.1286, 0.1629, 0.4752], ["O", "8c", 0.1325, 0.5409, 0.3765], ["O", "8c", 0.1805, 0.5463, 0.6601], ["O", "8c", 0.2346, 0.6274, 0.021]], "relaxed_in": "r²SCAN", "starting_structure": "a calculated one from the Materials Project"}, "values": {"filled_shells": {"Ga 4s": {"electrons_per_atom": 0.5, "centre_eV": -6.38, "lower_mark_eV": -9.4, "upper_mark_eV": -3.4}, "Ga 4p": {"electrons_per_atom": 0.8, "centre_eV": -4.37, "lower_mark_eV": -7.2, "upper_mark_eV": -2.1}, "Te 5s": {"electrons_per_atom": 1.4, "centre_eV": -8.11, "lower_mark_eV": -10.3, "upper_mark_eV": -0.7}, "Te 5p": {"electrons_per_atom": 1.9, "centre_eV": -4.18, "lower_mark_eV": -6.2, "upper_mark_eV": -1.0}, "O 2p": {"electrons_per_atom": 5.0, "centre_eV": -2.65, "lower_mark_eV": -6.1, "upper_mark_eV": -0.8}}, "shares_within_0.3_eV_of_the_valence_band_top_percent": {"O 2p": 70, "Te 5s": 13, "Te 5p": 13, "Ga 4p": 1, "the rest": 3}, "shares_within_0.3_eV_of_the_conduction_band_bottom_percent": {"Te 5p": 54, "O 2p": 21, "Ga 4s": 3, "Te 5s": 2, "Ga 4p": 1, "the rest": 17}, "shares_of_the_highest_filled_state_percent": {"O 2p": 69, "Te 5s": 14, "Te 5p": 13, "the rest": 3}, "shares_of_the_lowest_empty_state_percent": {"Te 5p": 51, "O 2p": 16, "Ga 4s": 4, "Te 5s": 1, "Ga 4p": 1, "the rest": 27}}, "ground_state": {"method": "r²SCAN", "program": "our DFT code", "energy_above_hull_meV_per_atom": 0, "magnetic_order": "none"}, "run_times": {"this_property": ["Our DFT code, r²SCAN single point with density of states (80 atoms, 36 k-points, 210-point k-mesh for the density of states): 11 min on 16 vCPUs (Intel Xeon)."]}}